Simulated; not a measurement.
{"formula": "Sr2Cu2US5", "space_group": "C2/m", "property": "lattice thermal conductivity", "of": {"temperature_K": 600}, "method": {"name": "the phonons' Boltzmann equation with three-phonon, four-phonon and isotope scattering but none by spins, and wave-like tunnelling between branches, on forces from r²SCAN", "program": "The DFT code, phono3py 4.13 and FourPhonon 1.3, with our own scripts for the force constants", "known_error": "In our tests near 300 K, some in PBEsol, crystals that were too anharmonic for this method or had imaginary modes came out at 0.3 to 4 times the measured value."}, "notes": ["The crystal is taken as perfectly ordered, and any mixing of its elements on one kind of site, as in a solid solution, would usually lower the conductivity, and greatly if their masses differ widely.", "The forces are those of the ferromagnetic state that was calculated, at 0 K. Heat that the spins carry is left out, and so is their scattering of phonons. That scattering would lower the lattice's part, above all where the spins are disordered. In our test at 300 K, MnF₂, MnO and MnTe, and NiO and Fe₂O₃ with a U, came out at 0.7 to 1.4 times their measured conductivities, but Cr₂O₃ at 3.4 times.", "Wavevectors q are in the reciprocal axes of the conventional cell.", "The vibrations are calculated without spin–orbit coupling, which can shift them with such heavy atoms.", "The remaining notes are on the crystal's structure and ground state.", "A partly filled 5f shell has several states in r²SCAN, and a calculation can end in one that is up to 0.1 eV per atom above the lowest, with another gap and another ranking of the magnetic orders.", "The ground state's moments on uranium are the spins alone, without the orbital moments that spin–orbit coupling brings. The real moments on uranium, and their order, may be quite different, or they may vanish.", "r²SCAN puts the filled 5f levels of uranium too high and the empty ones too low, so the real gap may be much wider than r²SCAN's.", "The ground state's two gaps alone don't show whether spin–orbit coupling has inverted the bands.", "With spin–orbit coupling a gap in r²SCAN is usually too narrow, unless the bands are inverted, so it needn't be nearer the real one than the gap without.", "r²SCAN can choose the wrong magnetic order, or give one to a crystal that really has none."], "caution": "Some of these results are doubtful; see the notes after them.", "structure": {"cell": {"a": 13.061, "b": 3.981, "c": 9.323, "beta": 116.04}, "sites": [["Sr", "4i", 0.1712, 0, 0.6996], ["Cu", "4i", 0.4408, 0, 0.6991], ["U", "2a", 0, 0, 0], ["S", "2d", 0, 0.5, 0.5], ["S", "4i", 0.1551, 0, 0.3065], ["S", "4i", 0.3842, 0, 0.0729]], "relaxed_in": "r²SCAN", "starting_structure": "a calculated one from the Materials Project"}, "values": {"conductivity_W_per_m_K": null}, "ground_state": {"method": "r²SCAN", "program": "dft", "energy_above_hull_meV_per_atom": 0, "magnetic_order": "ferromagnetic", "kind_of_order_is_decided_in_this_method": false}, "notes_on_the_results": {"notes": ["The conductivity isn't settled, since in displacements as large as thermal motion's at 600 K the cubic forces are 30.9% of the harmonic ones, and we trust force constants of the lattice at rest only up to 30%. Its phonons' widths are on average 7.4% of their frequencies. The fitted force constants give no imaginary phonon.", "The solution itself came to 0.97 W/(m K), as a mean over directions. That and the figures below may be far off, and count as no values. In our tests, crystals that were too anharmonic mostly came out at 0.4 to 0.9 times their measured conductivities, but CuI at 4 times. The force constants were fitted to the forces in 142 randomly displaced supercells, with Born charges found by perturbation theory with PBEsol+U, on the crystal as relaxed in that, with a U of 4 eV on uranium.", "By direction, the solution came to 0.77 W/(m K) along a, 1.38 along b and 0.80 along c, and its principal values are 0.73, 0.81 and 1.38. The lowest lies 21° from the normal to b and c.", "The heat capacity is 1.87 MJ/(m³ K). In displacements as large as classical thermal motion's, the cubic forces are 31% of the harmonic ones. The strongest bonds set that figure, which says little of a loosely held atom. Over all the modes, most of which carry little heat, the phonons' widths are on average 7.4% of their frequencies. Four-phonon collisions make 17% of the scattering of those that carry the heat.", "Half of the heat is carried by phonons below 37 cm⁻¹, and nine tenths below 103, in a spectrum that reaches 343 and whose widest gap runs from 305 to 334. Half is carried by free paths of over 13 nm, in modes that hold 0.56% of the heat capacity. Half is carried by phonons that are faster than 2.2 km/s, and half by those that live longer than 5.2 ps. These medians follow whichever modes still carry the heat, so more scattering can raise them.", "By frequency, in steps of 20 cm⁻¹ from zero, the shares of the heat are 14, 41, 19, 10, 6, 4 and 2%, with 5% above 140. By branch, counted from the lowest at each wavevector, the first 6 carry 21, 26, 29, 5, 4 and 2%, and the other 24 together 14%.", "These are the 8 modes with the largest shares of the heat on this mesh of 1,050 wavevectors, each with its number of equivalent wavevectors, its frequency, speed and lifetime, and their joint share: branch 3 at q = (0, 0, 1/7), ×2, 23 cm⁻¹, 4.1 km/s, 29 ps, 4.1%; branch 3 at q = (0, 1/15, 0), ×2, 27 cm⁻¹, 4.8 km/s, 18 ps, 3.8%; branch 3 at q = (1/5, 0, 0), ×2, 23 cm⁻¹, 3.9 km/s, 21 ps, 2.7%; branch 3 at q = (1/5, 0, −1/7), ×2, 27 cm⁻¹, 4.2 km/s, 16 ps, 2.4%; branch 3 at q = (0, 1/15, 1/7), ×4, 34 cm⁻¹, 4.2 km/s, 9.3 ps, 2.4%; branch 2 at q = (1/5, 1/15, −1/7), ×4, 22 cm⁻¹, 2.5 km/s, 20 ps, 1.9%; branch 2 at q = (1/5, 1/15, 0), ×4, 19 cm⁻¹, 2.4 km/s, 21 ps, 1.8%; branch 2 at q = (0, 1/15, 1/7), ×4, 22 cm⁻¹, 2.6 km/s, 18 ps, 1.8%. The modes nearest Γ also stand for the longer waves that the mesh misses, so their shares, and those of the lowest frequencies, depend on the mesh. The four-phonon rates are sampled at random, so the lifetime and share of a mode that is scattered mostly that way can be far off.", "It would be 19% higher without four-phonon scattering, the same with one isotope of each element, and 2% lower by relaxation times, which treat every collision as resisting the flow. Tunnelling between modes gives 20% of it, or 0.19 W/(m K), which is left out of the shares of the heat above. Our own correction for the longest sound waves, which phono3py's mesh samples poorly, gives 12% of the conductivity. In grains of 100 nm, whose walls scatter every phonon, it is 0.81 W/(m K), or 84% as much. That includes 0.19 W/(m K) of tunnelling, which was calculated again with the walls' scattering added to the modes' widths. Of the heat in those grains, tunnelling aside, half is carried below 44 cm⁻¹ and nine tenths below 113, and the lowest three branches carry 69%. With tunnelling, the conductivity within such a grain is 0.63 W/(m K) along a, 1.20 along b and 0.64 along c. Tunnelling isn't calculated again for the mean values without four-phonon scattering and with one isotope of each element, but is held at 0.19 W/(m K).", "By the fitted force constants, the lowest optical mode at Γ is 59 cm⁻¹, with 59% of its kinetic energy on Sr, 17% on S and 16% on U; and the lowest mode of the waves that double the cell, at the zone-boundary point q = (1, 0, 0), is 28 cm⁻¹, with 46% of its kinetic energy on Sr, 35% on U and 16% on S. Under 40 cm⁻¹ the fit can be off by tens of cm⁻¹, and can hide a weak instability. A mode can be low because its atoms are heavy, so these shares needn't show which atom is held most loosely.", "At 600 K its phonons are strongly damped. Heat then also shifts their frequencies, which is left out, and can change the value by a third or more.", "Its harmonic spectrum, by frozen waves, isn't settled, since shifts of the atoms by about 0.003 Å changed the energy or the moments by more than harmonic forces allow. So its stability isn't known, and the same may have spoilt the numbers here.", "The remaining notes are on the crystal's structure and ground state.", "The magnetic order is undecided, since the lowest states are too close to rank with confidence."]}, "run_times": {"this_property": ["Drawing of randomly displaced supercells: 2 s on 4 vCPUs (Intel Xeon).", "r²SCAN single point, 146 runs (spin-polarised): from 20 s (30 atoms, 8 k-points) to 2.7 min (50 atoms, 24 k-points) on 16 vCPUs, summing to 2.3 h.", "PBEsol+U single point, 4 runs (10 atoms, spin-polarised): from 10 s (24 k-points, light settings) to 2.5 min (48 k-points) on 4 vCPUs (AMD EPYC), summing to 3.8 min.", "PBEsol+U single point (10 atoms, 192 k-points, spin-polarised): 56 s on 16 vCPUs (AMD EPYC).", "PBEsol+U search for the lowest filling of the orbitals, 2 runs (10 atoms, 16 k-points, spin-polarised, light settings): 16 s to 3.5 min each on 4 vCPUs (AMD EPYC).", "PBEsol+U relaxation, 3 runs (10 atoms, spin-polarised): from 1.8 min (192 k-points, 2 steps) to 3.4 min (108 k-points, 10 steps) on 16 vCPUs (AMD EPYC), summing to 7.0 min.", "PBEsol+U single point with band energies, 2 runs (10 atoms, 192 k-points, spin-polarised): 25 s (bands at 14 k-points) and 57 s (bands at 314 k-points) on 16 vCPUs (AMD EPYC).", "PBEsol+U DFPT permittivity and Born charges with their ground state (10 atoms, 192 k-points, 384-point k-mesh for the field's response in a reduced basis, 1,280-point k-mesh for the sum of the electric susceptibility, spin-polarised): 7.0 min on 16 vCPUs (AMD EPYC).", "phono3py and FourPhonon, phonon Boltzmann transport with three-phonon scattering and randomly sampled four-phonon processes, after a fit of force constants to given forces (10 atoms, 1,050 three-phonon q-points): 5.1 min on 16 vCPUs (AMD EPYC).", "Together these used 43 vCPU-hours."]}}